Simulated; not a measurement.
{"material": "amorphous SiO₂/largely crystalline HfO₂ with an oxide layer of 75% Ge and 25% Al", "family": "dipole layers between amorphous silica and largely crystalline hafnia", "design": {"dopant": "Ge", "codopant": "Al", "share": 25}, "added_cations_1e14_per_cm2": {"Al": 1.81, "Ge": 5.44}, "method": "Learned potentials made this structure. NEP89 quenched the two films, and PET-MAD relaxed them, and then, with every mass set to 25 u, melted the middle of the stack at 5000 K, held it at 3200 K for 4.5 ps, cooled it to 1400 K in 9 ps and then to 100 K, and relaxed it. r²SCAN at 500 eV (PAW, Γ point, dipole correction) then relaxed it for up to 12 steps, towards 0.12 eV/Å. Atoms tagged 0 stayed where the potentials put them, and those tagged 2 moved as one body. The undoped stacks' and crystalline oxides' values were calculated beforehand in the DFT code, with the same PAW files. A threshold shift is the vacuum step of a blank, which is the same stack with a layer of HfO₂, less this stack's.", "check_against_measurements": "This method missed its check: for six elements, differences between mean shifts were 0.32 V off, where 0.25 was allowed and predicting no change gives 0.44. That supports a large change's direction, and not its size. The other quantities are unchecked. Measured with Al alone, in other stacks: +40 mV for each 10¹⁴/cm² (Suarez-Segovia et al., IEEE Electron Device Letters), and +0.12 V for 0.56 nm of its oxide (Zheng et al., IEEE Transactions on Electron Devices, 2022). No measured shift was compared for Ge.", "limits": "There is no silicon channel, gate metal or fixed charge, and the layer was put at the interface by hand. The potentials have no explicit long-range electrostatics. PET-MAD's energies favour large dipoles more than r²SCAN's do, so it probably exaggerates differences between layers. The slab's free faces can set its gap. The melt's height is fixed by an assumed volume for each oxide, which the added thickness mostly repeats.", "note": "This is one small glass. Its step scatters from glass to glass by 0.6 to 1.2 V, depending on the layer, so only the mean of many is a prediction. A state's shares are as the DFT code divides it among the atoms, and another division would give other shares.", "zero_of_the_shifts": "The blank only adds HfO₂ to HfO₂, which should shift nothing, yet its vacuum step lies 0.26 ± 0.05 V from that of the stack with no layer, for an unknown cause. So the zero of these shifts is unsure by about that much, and those from the blank were mostly more negative than the measured ones.", "threshold_shift_of_all_cells_V": {"mean": 0.017, "standard_error": 0.077, "cells": 126, "mean_from_the_stack_with_no_layer": 0.277}, "r2SCAN": {"vacuum_step_hafnia_less_silica_eV": -0.098, "slab_gap_eV": 3.49, "highest_filled_state_shares": {"O": 0.96, "Si": 0.0, "Hf": 0.04, "Al": 0.0, "Ge": 0.0}, "lowest_empty_state_shares": {"O": 0.6, "Si": 0.11, "Hf": 0.08, "Al": 0.01, "Ge": 0.2}, "threshold_shift_V": -1.402, "largest_force_left_eV_per_angstrom": 0.098, "dopants": {"Al": {"effective_coordination_number": 3.91, "oxygen_bond_angstrom": 1.767, "share_of_its_oxygens_on_Si": 0.0, "share_of_its_oxygens_on_Hf": 0.71}, "Ge": {"effective_coordination_number": 4.07, "oxygen_bond_angstrom": 1.774, "share_of_its_oxygens_on_Si": 0.38, "share_of_its_oxygens_on_Hf": 0.5}}, "Si_O_Si_bridges": 44, "oxygens_on_one_Si": 9, "O_O_bonds": 0}, "structure_from_the_learned_potentials": {"cell_angstrom": [10.5, 10.5, 29.0], "elements": "O Si O O O O Si O O O Si O O O Si O O Si O Si O Si O O O Si O Si Si O Si Si O O O O Si O O O O O Si O O O O O Si Si Si Si O O O O O O O O Si O O Si Si Si O O Si O Si O O Hf O Hf Hf Hf Hf O Hf O Hf Hf O O Hf O Hf O Hf O Hf O O Hf O O O Hf O Hf O O O O O O O O O O Hf O O O O O O O O O O O Hf Hf Hf O Hf O O Hf O O O O Hf O Hf O Hf O O O O O O Al O O O O O O Ge O Al Ge O Ge Ge O O O Ge Ge O", "tags": "01010000100110100100010101110100001000111101111011010101101111101001001111221122122112121211222211111221222112212122211112221221111212111222212111111111111111111111111", "positions_angstrom": [[2.121, 7.28, 5.352], [6.361, 8.89, 10.04], [10.264, 1.556, 8.087], [5.223, 6.817, 13.438], [2.691, 8.242, 7.841], [8.355, 8.876, 6.906], [4.831, 10.38, 6.236], [0.05, 10.174, 6.126], [9.928, 9.277, 14.604], [6.27, 8.581, 8.474], [0.687, 0.964, 6.863], [2.309, 9.46, 11.108], [1.518, 2.622, 9.972], [10.127, 7.461, 5.723], [1.46, 8.162, 11.429], [0.096, 8.623, 8.139], [5.405, 4.219, 6.502], [5.387, 4.556, 10.113], [1.073, 3.748, 7.692], [0.381, 2.865, 8.846], [3.674, 9.359, 5.657], [8.37, 3.502, 10.522], [3.021, 3.514, 5.829], [6.719, 7.777, 11.195], [0.8, 4.905, 5.368], [5.64, 0.085, 13.27], [7.752, 10.107, 16.144], [5.048, 5.004, 13.203], [0.868, 6.426, 5.936], [6.863, 3.834, 9.969], [1.425, 3.586, 6.116], [3.498, 0.993, 8.458], [4.831, 1.484, 5.762], [4.603, 10.494, 7.828], [7.473, 10.062, 10.177], [6.742, 6.724, 6.745], [9.913, 8.779, 6.677], [4.023, 2.496, 8.06], [3.528, 0.906, 10.07], [1.993, 4.721, 11.416], [5.578, 0.989, 14.597], [8.627, 4.361, 11.883], [6.857, 8.356, 6.988], [4.054, 3.614, 10.34], [2.639, 0.945, 15.04], [9.603, 3.707, 9.475], [5.408, 5.293, 11.592], [1.055, 6.288, 7.554], [2.608, 3.25, 11.019], [6.591, 7.574, 12.809], [1.317, 7.613, 8.444], [10.172, 9.892, 13.105], [0.813, 2.128, 5.713], [0.114, 8.644, 12.149], [2.126, 0.716, 7.606], [4.15, 10.381, 12.643], [4.977, 3.314, 13.149], [6.137, 9.443, 5.992], [8.476, 1.924, 10.851], [1.312, 7.331, 10.049], [3.735, 10.167, 11.091], [5.994, 4.772, 14.616], [6.803, 2.815, 16.078], [5.452, 5.758, 7.115], [7.837, 0.57, 11.386], [3.242, 7.932, 6.324], [4.287, 6.706, 6.508], [4.848, 9.238, 10.442], [4.372, 2.923, 6.517], [5.309, 5.519, 8.722], [1.844, 5.595, 12.73], [7.199, 7.082, 15.866], [4.62, 4.794, 19.968], [0.869, 7.711, 16.888], [2.578, 3.474, 21.627], [4.328, 4.889, 22.113], [3.344, 7.279, 14.8], [9.292, 5.585, 19.141], [4.328, 10.136, 22.126], [6.082, 6.001, 21.832], [6.565, 8.383, 19.678], [9.577, 3.471, 21.631], [0.828, 4.886, 22.113], [2.817, 8.952, 19.519], [6.448, 0.893, 12.139], [2.578, 0.749, 21.83], [9.782, 0.264, 19.222], [4.327, 8.762, 23.598], [1.763, 3.248, 19.26], [7.824, 3.513, 23.586], [9.9, 3.249, 16.102], [0.325, 1.884, 19.413], [9.579, 2.22, 23.215], [2.577, 8.722, 21.643], [4.325, 3.517, 23.584], [0.829, 10.134, 22.126], [2.317, 7.508, 18.184], [2.834, 4.795, 18.089], [0.926, 9.764, 19.909], [2.535, 4.414, 16.15], [4.026, 3.186, 15.818], [7.83, 4.886, 22.116], [0.828, 6.32, 23.644], [8.632, 1.491, 17.829], [4.329, 1.078, 23.643], [6.075, 3.476, 21.629], [6.076, 8.724, 21.643], [7.745, 4.477, 19.99], [0.99, 3.466, 17.231], [0.829, 1.076, 23.645], [0.831, 3.515, 23.584], [4.346, 7.534, 19.841], [2.578, 7.467, 23.222], [5.74, 8.064, 17.872], [7.834, 6.32, 23.646], [9.578, 0.743, 21.835], [6.08, 0.749, 21.832], [4.429, 8.979, 15.354], [6.403, 9.091, 13.539], [10.315, 9.693, 17.36], [1.592, 6.234, 15.629], [9.58, 5.999, 21.828], [9.576, 8.72, 21.641], [4.328, 6.322, 23.642], [7.175, 5.174, 16.25], [7.827, 10.134, 22.128], [6.079, 2.224, 23.214], [3.297, 2.144, 18.921], [4.269, 6.185, 18.371], [1.138, 3.301, 14.675], [0.561, 4.9, 19.901], [2.579, 2.225, 23.212], [4.407, 10.178, 19.963], [2.577, 6.001, 21.828], [7.881, 9.984, 19.866], [8.863, 4.593, 14.808], [6.286, 8.8, 16.155], [7.829, 1.075, 23.648], [9.58, 7.467, 23.222], [0.828, 8.762, 23.598], [6.08, 7.47, 23.224], [5.683, 0.388, 17.419], [7.824, 8.761, 23.6], [7.93, 7.057, 19.62], [9.917, 6.77, 17.693], [8.774, 10.381, 12.487], [3.142, 10.151, 17.721], [3.068, 10.054, 15.956], [2.01, 8.713, 15.45], [7.96, 6.758, 13.199], [4.082, 6.206, 16.238], [9.804, 1.424, 15.416], [6.028, 5.065, 17.932], [8.752, 4.419, 17.409], [9.051, 5.365, 13.23], [6.068, 2.353, 18.879], [4.323, 0.81, 18.57], [9.443, 10.322, 15.948], [3.222, 5.275, 13.708], [1.745, 1.812, 13.851], [5.395, 2.792, 14.814], [2.257, 7.202, 12.534], [0.688, 0.636, 13.077], [2.575, 2.369, 12.384], [6.932, 1.632, 17.464], [6.124, 3.969, 19.573], [0.282, 5.7, 13.148]]}, "structure_after_r2SCAN": {"cell_angstrom": [10.5, 10.5, 29.0], "elements": "O Si O O O O Si O O O Si O O O Si O O Si O Si O Si O O O Si O Si Si O Si Si O O O O Si O O O O O Si O O O O O Si Si Si Si O O O O O O O O Si O O Si Si Si O O Si O Si O O Hf O Hf Hf Hf Hf O Hf O Hf Hf O O Hf O Hf O Hf O Hf O O Hf O O O Hf O Hf O O O O O O O O O O Hf O O O O O O O O O O O Hf Hf Hf O Hf O O Hf O O O O Hf O Hf O Hf O O O O O O Al O O O O O O Ge O Al Ge O Ge Ge O O O Ge Ge O", "tags": "01010000100110100100010101110100001000111101111011010101101111101001001111221122122112121211222211111221222112212122211112221221111212111222212111111111111111111111111", "positions_angstrom": [[2.121, 7.28, 5.352], [6.416, 9.006, 9.995], [10.264, 1.556, 8.087], [5.265, 7.022, 13.238], [2.691, 8.242, 7.841], [8.355, 8.876, 6.906], [4.831, 10.38, 6.236], [0.05, 10.174, 6.126], [9.997, 9.434, 14.483], [6.27, 8.581, 8.474], [0.687, 0.964, 6.863], [2.359, 9.46, 11.0], [1.525, 2.644, 9.957], [10.127, 7.461, 5.723], [1.491, 8.192, 11.371], [0.096, 8.623, 8.139], [5.405, 4.219, 6.502], [5.414, 4.57, 10.074], [1.073, 3.748, 7.692], [0.381, 2.865, 8.846], [3.674, 9.359, 5.657], [8.387, 3.576, 10.461], [3.021, 3.514, 5.829], [6.862, 7.919, 11.112], [0.8, 4.905, 5.368], [5.657, 0.212, 13.168], [7.87, 10.454, 15.947], [5.104, 5.152, 13.066], [0.868, 6.426, 5.936], [6.87, 3.823, 9.907], [1.425, 3.586, 6.116], [3.498, 0.993, 8.458], [4.831, 1.484, 5.762], [4.603, 10.494, 7.828], [7.494, 10.218, 10.031], [6.742, 6.724, 6.745], [9.913, 8.779, 6.677], [4.023, 2.496, 8.06], [3.541, 0.953, 10.059], [2.04, 4.782, 11.345], [5.631, 1.143, 14.471], [8.608, 4.511, 11.762], [6.857, 8.356, 6.988], [4.091, 3.639, 10.291], [2.634, 1.227, 14.898], [9.614, 3.754, 9.408], [5.447, 5.42, 11.467], [1.055, 6.288, 7.554], [2.642, 3.308, 10.958], [6.684, 7.728, 12.715], [1.317, 7.613, 8.444], [10.22, 9.994, 12.96], [0.813, 2.128, 5.713], [0.152, 8.709, 12.059], [2.126, 0.716, 7.606], [4.153, 10.443, 12.605], [5.099, 3.454, 13.012], [6.137, 9.443, 5.992], [8.553, 2.023, 10.859], [1.306, 7.317, 10.03], [3.756, 10.208, 11.058], [6.088, 5.019, 14.416], [6.945, 3.045, 15.814], [5.452, 5.758, 7.115], [7.862, 0.664, 11.292], [3.242, 7.932, 6.324], [4.287, 6.706, 6.508], [4.91, 9.316, 10.44], [4.372, 2.923, 6.517], [5.309, 5.519, 8.722], [1.897, 5.648, 12.668], [7.271, 7.398, 15.595], [4.703, 5.133, 19.631], [0.92, 7.993, 16.502], [2.678, 3.874, 21.273], [4.428, 5.289, 21.759], [3.444, 7.537, 14.511], [9.394, 5.989, 18.872], [4.428, 10.536, 21.773], [6.183, 6.401, 21.479], [6.646, 8.81, 19.327], [9.677, 3.871, 21.277], [0.928, 5.286, 21.759], [2.905, 9.262, 19.183], [6.445, 0.978, 11.996], [2.678, 1.149, 21.477], [9.934, 0.632, 18.957], [4.427, 9.162, 23.244], [1.925, 3.62, 19.002], [7.924, 3.913, 23.232], [9.92, 3.447, 16.015], [0.481, 2.25, 19.112], [9.679, 2.62, 22.861], [2.677, 9.122, 21.289], [4.425, 3.917, 23.23], [0.929, 10.534, 21.773], [2.35, 7.855, 17.825], [2.901, 5.127, 17.778], [1.04, 10.135, 19.598], [2.63, 4.658, 15.856], [4.144, 3.406, 15.672], [7.93, 5.286, 21.762], [0.928, 6.72, 23.29], [8.852, 1.91, 17.436], [4.429, 1.478, 23.289], [6.175, 3.876, 21.275], [6.176, 9.124, 21.289], [7.831, 4.916, 19.67], [1.09, 3.751, 16.953], [0.929, 1.476, 23.291], [0.931, 3.915, 23.23], [4.408, 7.873, 19.506], [2.679, 7.867, 22.868], [5.812, 8.375, 17.553], [7.934, 6.72, 23.293], [9.678, 1.143, 21.482], [6.18, 1.149, 21.479], [4.511, 9.241, 15.116], [6.494, 9.254, 13.434], [10.449, 10.022, 17.13], [1.69, 6.49, 15.292], [9.68, 6.399, 21.475], [9.676, 9.12, 21.288], [4.428, 6.722, 23.288], [7.288, 5.493, 15.996], [7.927, 10.534, 21.775], [6.179, 2.624, 22.86], [3.443, 2.501, 18.593], [4.348, 6.511, 18.048], [1.186, 3.583, 14.385], [0.688, 5.29, 19.569], [2.679, 2.625, 22.858], [4.503, 10.509, 19.634], [2.677, 6.401, 21.474], [7.974, 10.409, 19.494], [8.944, 4.776, 14.648], [6.394, 9.132, 15.871], [7.929, 1.475, 23.294], [9.68, 7.867, 22.868], [0.929, 9.162, 23.244], [6.18, 7.87, 22.87], [5.825, 0.691, 17.209], [7.924, 9.161, 23.246], [8.018, 7.495, 19.271], [9.968, 7.087, 17.342], [8.789, 10.42, 12.362], [3.248, 10.455, 17.424], [3.141, 10.302, 15.68], [2.105, 8.988, 15.104], [8.047, 6.914, 13.08], [4.165, 6.473, 15.951], [10.034, 1.661, 15.094], [6.114, 5.378, 17.627], [8.827, 4.748, 17.206], [9.113, 5.515, 13.073], [6.292, 2.692, 18.631], [4.396, 1.124, 18.249], [9.567, 10.627, 15.732], [3.337, 5.37, 13.577], [1.674, 1.988, 13.707], [5.491, 2.96, 14.671], [2.341, 7.261, 12.444], [0.736, 0.735, 12.853], [2.663, 2.437, 12.304], [7.089, 1.92, 17.232], [6.232, 4.324, 19.268], [0.309, 5.889, 12.913]]}, "run_times": ["melt and quench of 2 cells with the learned potential PET-MAD, 64 runs (167 atoms): 1,915 to 5,042 s each on 4 vCPUs (AMD EPYC, Intel Xeon).", "r²SCAN relaxation, 128 runs (167 atoms): 102 to 1,306 s each on 16 vCPUs (AMD EPYC, Intel Xeon).", "HSE06 single point, 4 runs (167 atoms): 376 to 426 s each on 16 vCPUs (AMD EPYC)."]}